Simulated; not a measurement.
{"formula": "CuFeF6", "space_group": "Fm-3m", "property": "electric field gradients and quadrupole couplings", "method": {"name": "r²SCAN+U (U = 3 eV on Cu and 2.5 eV on Fe)", "program": "dft", "known_error": "In our tests on 74 crystals, none a known magnet or with a U, 83 quadrupole couplings lay typically 10% from the measured ones, but small ones can be far off, and in four salts with nearly degenerate d orbitals Fe's Mössbauer splittings were mostly 1.6 to 3 times too large."}, "notes": ["The gradients are for atoms at rest. Vzz is the tensor's principal value of largest size.", "The gradients are those of the magnetic state, whose order, uneven filling of the orbitals or slight distortion can give a site a gradient or an asymmetry that the structure's symmetry forbids. Where it makes a site's atoms differ, the largest is given.", "The remaining notes are on the crystal's structure and ground state.", "In our tests on five chlorides and bromides, the gap in r²SCAN with a U was up to 1.5 eV too narrow. We have tested no fluoride, whose gap may be several eV too narrow.", "r²SCAN+U can choose the wrong magnetic order, or give one to a crystal that really has none.", "Where Cu is beyond divalent, the gap and the moments can be false: r²SCAN with a U gave both to LaCuO₃, whose films are paramagnetic metals (Wang et al., arXiv:2504.07369, 2025)."], "caution": "The crystal's structure or ground state is in some doubt; see the notes after the results.", "structure": {"cell": {"a": 7.571}, "sites": [["Cu", "4a", 0, 0, 0], ["Fe", "4b", 0.5, 0.5, 0.5], ["F", "24e", 0.2486, 0, 0]], "relaxed_in": "r²SCAN+U (U = 3 eV on Cu and 2.5 eV on Fe)", "starting_structure": "a calculated one from the Alexandria database"}, "values": {"sites": {"Cu": {"Vzz_1e21_V_per_m2": 0.0}, "Fe": {"Vzz_1e21_V_per_m2": 0.0}, "F": {"Vzz_1e21_V_per_m2": 18.9, "asymmetry": 0.0, "Vzz_axis": "along ⟨100⟩ (along its bonds to Cu and Fe)"}}}, "ground_state": {"method": "r²SCAN+U", "program": "dft", "energy_above_hull_meV_per_atom": 21, "magnetic_order": "ferrimagnetic"}, "notes_on_the_results": {"notes": ["Among the atoms of F, Vzz lies along 3 different directions.", "By Löwdin's projections, F's p orbital along the axis of Vzz holds 1.74 electrons, and the two across it 1.97 each on average. These counts move charge from anions to cations, so they compare only between sites with like neighbours, and to about 0.03 electron. In our tests such counts followed large changes of a gradient, but not always those of about 10%.", "The remaining notes are on the crystal's structure and ground state.", "The crystal lies 21 meV per atom above another structure of this formula, one from our own calculations in space group R-3."]}, "run_times": {"this_property": ["r²SCAN+U single point with electric field gradients (8 atoms, 7×7×7 k-mesh, spin-polarised): 14 s on 4 vCPUs (AMD EPYC).", "r²SCAN+U single point (8 atoms, 7×7×7 k-mesh, spin-polarised): 18 s on 4 vCPUs (AMD EPYC).", "Together these used 2.1 vCPU-minutes."]}}